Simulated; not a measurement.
{"formula": "Cs3ThNp2Se6", "space_group": "C2/m", "property": "plasma frequency and Fermi velocity", "method": {"name": "r²SCAN+rVV10", "program": "The DFT code and BoltzTraP2 26.3.1", "known_error": "In our tests on 28 metals, its plasma frequencies missed the measured ones by 13% in the median and were mostly too high, most of all in the magnets Fe and FeSn, at 1.7 and 2.6 times the measured."}, "notes": ["BoltzTraP2 interpolated the bands from 160 irreducible k-points. The sums over the Fermi surface are at 300 K, without spin–orbit coupling. The plasma frequency is Drude's, unscreened. All electrons are taken to have one mean free path λ, which isn't calculated. Correlations that make electrons heavier are left out.", "In reality an actinide's 5f bands are much changed by spin–orbit coupling and by correlation, which are left out, so these figures are only a rough guide wherever those bands reach the Fermi level.", "These are the figures of the magnetic order that is given, and can change much with that order.", "The remaining notes are on the crystal's structure and ground state.", "A partly filled 5f shell has several states in r²SCAN, and a calculation can end in one that is up to 0.1 eV per atom above the lowest, with another gap and another ranking of the magnetic orders. In our tests, r²SCAN's volumes for metals with moments on uranium, plutonium or americium ran from 6% too small to 15% too large.", "The ground state's moments on neptunium are the spins alone, without the orbital moments that spin–orbit coupling brings. The real moments on neptunium, and their order, may be quite different, and in many such metals they vanish.", "r²SCAN+rVV10 can give a metal moments that are too large, or that the real one lacks, and can choose the wrong order."], "caution": "The crystal's structure or ground state is in some doubt; see the notes after the results.", "structure": {"cell": {"a": 7.464, "b": 12.925, "c": 8.715, "beta": 106.58}, "sites": [["Cs", "2a", 0, 0, 0], ["Cs", "4g", 0, 0.3323, 0], ["Th", "2d", 0, 0.5, 0.5], ["Np", "4h", 0, 0.1665, 0.5], ["Se", "4i", 0.2339, 0, 0.6926], ["Se", "8j", 0.2291, 0.3348, 0.6921]], "relaxed_in": "r²SCAN+rVV10", "starting_structure": "a calculated one from the Alexandria database"}, "values": {"plasma_frequency_eV": 1.86, "rms_fermi_velocity_1e5_m_per_s": 3.71, "resistivity_times_mean_free_path_1e-16_ohm_m2": 54.7, "lowest_plasma_frequency_eV": 1.26, "highest_plasma_frequency_eV": 2.12, "resistivity_times_mean_free_path_along_best_axis_1e-16_ohm_m2": 43.4, "resistivity_times_mean_free_path_along_worst_axis_1e-16_ohm_m2": 109, "spin_polarisation_of_current_percent": 50}, "ground_state": {"method": "r²SCAN+rVV10", "program": "dft", "energy_above_hull_meV_per_atom": 4, "magnetic_order": "ferromagnetic", "kind_of_order_is_decided_in_this_method": false}, "notes_on_the_results": {"notes": ["The plasma frequency is 2.12 eV along b, 2.09 at 2° from a and 1.26 at 2° from the normal to the ab plane, with a root mean square of 1.86.", "The resistivity times λ is 43.4 × 10⁻¹⁶ Ω m² along a, 44.2 along b and 109 normal to the ab plane, with a harmonic mean of 54.7.", "The mean plasma frequency is 1.61 eV for the majority spin and 0.93 eV for the minority spin, which add in squares. In these sums the two spins have 0.22 and 0.10 states per eV and atom, with root-mean-square velocities of 3.86 and 3.34 × 10⁵ m/s. With one relaxation time, the current's spin polarisation is 50%, in favour of the majority spin.", "The remaining notes are on the crystal's structure and ground state.", "The magnetic order is undecided, since the lowest states are too close to rank with confidence.", "The ground state's Fermi level lies about 0.6 eV above a gap of about 0.7 eV, with 1 electron between them for every 12 atoms. DFT can miss strong correlation in the 5f bands of neptunium, so the real states at the Fermi level may be quite different."]}, "run_times": {"this_property": ["r²SCAN+rVV10 single point with band energies, 3 runs (12 atoms, 288 k-points, spin-polarised): from 4.1 min (bands at 160 k-points) to 5.4 min (bands at 63 k-points) on 16 vCPUs (Intel Xeon), summing to 14 min.", "BoltzTraP2, band interpolation and Boltzmann transport, 2 runs (12 atoms, 12 bands): 5 s (160 irreducible k-points) and 6 s (63 irreducible k-points) on 4 vCPUs (AMD EPYC).", "Together these used 3.7 vCPU-hours."]}}